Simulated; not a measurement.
{"material": "Tl(0001) on Ga-ended Ti₂GaC(0001) (211 MAX structure)", "family": "metal films on conducting carbides and nitrides", "design": {"metal": "Tl(0001)", "substrate": "Ti2GaC(0001):Ga"}, "interface": "Tl(0001) on Ga-ended Ti₂GaC(0001) (211 MAX structure)", "metal_structure": "hcp", "model": "A clean film on a clean face, at 0 K. It is strained to a common cell with at least six of its atoms to a layer, and never to a smaller one or a multiple of that, even where the two lattices match, so it usually meets the face at many different sites. The work of adhesion is the work to part them, or twice the metal's surface energy if that is less. The contact angle follows from it by the Young–Dupré equation.", "method": "r²SCAN+rVV10 with PAW at 450 eV, in the DFT code. The learned potential PET-MAD searched for the face's reconstruction and the film's placing, and DFT relaxed the lowest that it found, with the ceramic's lower half held and the film's outer layers rigid. There is no dipole correction. Each material's crystal and surface energy, and an insulator's band edges, were calculated once beforehand, and aren't among this design's timed runs.", "check_against_measurements": {"summary": "The work of adhesion was compared with published wetting, mostly read at second hand (Samsonov 1980, Xiao 1996, Nicholas 1998, Frage 2002, and others). Nearly all is of liquid drops, whose works were divided by 0.78, the median ratio of the liquids' measured tensions to the calculated surface energies. Only six pairs on these crystals were scored, too few for a verdict. Changes between Ag, Cu, Co and Ni on TiN were 0.89 J/m² off, against 1.68 for predicting none. The one change of substrate was 2.7 J/m² off, against a single doubtful angle for Co on ZrN, so the least change is supported only for a change of metal. On TiN and TiC, Ag, Cu, Co and Sn came out 0.5 to 1.2 J/m² too high. Pairs that reacted in the laboratory or were disputed were left out, though some are allowed here, such as Co on TiC. The angle was not scored, and the height is unchecked. Those six are all on the rock salt structure. Two that were found later, Cu on Mo₂C and Ag on Ti₂SnC, were missed by 0.1 and 0.2 J/m². The second was calculated to wet fully, so its value is just twice silver's surface energy. The other structures are unchecked, as are films of Sb, Bi and compounds.", "properties": {"work of adhesion": {"bar": "missed, with an error in a change of 1.30 J/m² where at most 0.45 was allowed, on 4 independent changes where 8 were needed", "least_change_taken_as_resolved": "1.5 J/m²"}}}, "warnings": ["This face's ending names its highest atoms, or an ionic crystal's highest cation, which needn't make up its whole outer plane."], "work_of_adhesion_J_per_m2": 0.94, "work_to_part_J_per_m2": 1.23, "work_to_part_before_sides_relax_J_per_m2": 1.32, "work_to_part_by_PET_MAD_J_per_m2": 0.94, "given_back_as_sides_relax_J_per_m2": {"film": 0.09, "ceramic": 0.0}, "contact_angle_degrees": 0, "metal_surface_energy_J_per_m2": 0.47, "ceramic_surface_energy_mean_of_both_faces_J_per_m2": 2.48, "first_layer_above_highest_ceramic_atom_angstrom": 2.58, "first_layer_to_nearest_ceramic_atom": {"Tl–Ti": {"least_angstrom": 4.66, "mean_angstrom": 4.86, "film_atoms": 7, "film_atoms_near_the_least": 6, "near_means_within_angstrom": 0.35}, "Tl–C": {"least_angstrom": 5.91, "mean_angstrom": 6.03, "film_atoms": 7, "film_atoms_near_the_least": 7, "near_means_within_angstrom": 0.35}, "Tl–Ga": {"least_angstrom": 2.82, "mean_angstrom": 2.91, "film_atoms": 7, "film_atoms_near_the_least": 7, "near_means_within_angstrom": 0.35}}, "in_the_top_angstrom_of_a_cell_of_the_bare_face": "1 Ga", "area_angstrom2": 73.0, "film_principal_strains": [-0.0051, -0.0051], "angle_as_laid_between_film_shortest_in_plane_bond_and_face_shortest_repeat_degrees": 19.1, "k_mesh": [3, 3, 1], "crystals": ["Ti₂GaC is indexed in P63/mmc, with a = 3.061 Å, c = 13.313 Å, as DFT relaxed it. It started from the Materials Project's entry mp-12537, which PET-MAD relaxed first."], "structure_relaxed_by_PET_MAD": {"cell_angstrom": [[9.184, 0.0, 0.0], [-4.592, 7.953, 0.0], [0.0, 0.0, 33.32]], "elements": ["Ti", "Ti", "Ti", "Ti", "Ti", "Ti", "Ti", "Ti", "Ti", "C", "C", "C", "C", "C", "C", "C", "C", "C", "Ti", "Ti", "Ti", "Ti", "Ti", "Ti", "Ti", "Ti", "Ti", "Ga", "Ga", "Ga", "Ga", "Ga", "Ga", "Ga", "Ga", "Ga", "Ti", "Ti", "Ti", "Ti", "Ti", "Ti", "Ti", "Ti", "Ti", "C", "C", "C", "C", "C", "C", "C", "C", "C", "Ti", "Ti", "Ti", "Ti", "Ti", "Ti", "Ti", "Ti", "Ti", "Ga", "Ga", "Ga", "Ga", "Ga", "Ga", "Ga", "Ga", "Ga", "Tl", "Tl", "Tl", "Tl", "Tl", "Tl", "Tl", "Tl", "Tl", "Tl", "Tl", "Tl", "Tl", "Tl", "Tl", "Tl", "Tl", "Tl", "Tl", "Tl", "Tl", "Tl", "Tl", "Tl", "Tl", "Tl", "Tl", "Tl"], "positions_angstrom": [[1.53, 0.883, 5.5], [-0.001, 3.534, 5.5], [-1.531, 6.185, 5.5], [4.591, 0.883, 5.5], [3.06, 3.534, 5.5], [1.53, 6.185, 5.5], [7.652, 0.883, 5.5], [6.122, 3.534, 5.5], [4.591, 6.185, 5.5], [4.591, 7.953, 6.615], [7.652, 2.651, 6.615], [6.121, 5.302, 6.615], [-1.532, 7.953, 6.615], [1.529, 2.651, 6.615], [-0.001, 5.302, 6.615], [1.529, 7.953, 6.615], [4.591, 2.651, 6.615], [3.06, 5.302, 6.615], [-0.001, 1.767, 7.781], [-1.532, 4.418, 7.781], [-3.062, 7.07, 7.781], [3.06, 1.767, 7.781], [1.53, 4.418, 7.781], [-0.001, 7.07, 7.781], [6.121, 1.767, 7.781], [4.591, 4.418, 7.781], [3.06, 7.07, 7.781], [1.531, 0.884, 9.956], [0.0, 3.535, 9.956], [-1.531, 6.186, 9.956], [4.592, 0.884, 9.956], [3.061, 3.535, 9.956], [1.531, 6.186, 9.956], [7.653, 0.884, 9.956], [6.122, 3.535, 9.956], [4.592, 6.186, 9.956], [0.001, 1.766, 12.139], [-1.529, 4.42, 12.138], [-3.06, 7.071, 12.143], [3.063, 1.768, 12.141], [1.534, 4.418, 12.138], [-0.0, 7.07, 12.14], [6.123, 1.766, 12.139], [4.595, 4.419, 12.141], [3.063, 7.069, 12.141], [-4.593, 7.952, 13.292], [-1.53, 2.648, 13.283], [-3.058, 5.304, 13.29], [-1.53, 7.954, 13.291], [1.532, 2.649, 13.286], [0.001, 5.302, 13.284], [1.531, 7.95, 13.287], [4.595, 2.651, 13.288], [3.066, 5.299, 13.289], [1.524, 0.887, 14.435], [-0.001, 3.537, 14.427], [-1.524, 6.186, 14.437], [4.594, 0.884, 14.431], [3.061, 3.533, 14.435], [1.533, 6.176, 14.429], [7.649, 0.886, 14.434], [6.13, 3.54, 14.43], [4.593, 6.186, 14.438], [-0.102, 1.815, 16.62], [-1.485, 4.461, 16.611], [-3.055, 7.11, 16.65], [3.024, 1.725, 16.634], [1.516, 4.341, 16.616], [0.105, 7.065, 16.621], [6.085, 1.85, 16.631], [4.629, 4.42, 16.631], [3.034, 7.025, 16.644], [10.648, 5.142, 19.342], [7.977, 7.293, 19.186], [8.749, 10.757, 19.172], [4.74, 6.175, 19.206], [11.388, 8.448, 19.166], [2.798, 11.798, 19.363], [5.538, 9.597, 19.27], [4.779, 11.512, 22.262], [6.751, 5.843, 22.223], [7.394, 9.238, 22.148], [12.656, 4.695, 22.22], [10.033, 6.979, 22.176], [10.673, 10.379, 22.177], [4.116, 8.107, 22.215], [10.681, 5.07, 25.062], [8.057, 7.343, 25.062], [8.713, 10.751, 25.062], [4.777, 6.206, 25.062], [11.337, 8.479, 25.062], [2.81, 11.887, 25.062], [5.433, 9.615, 25.062], [4.777, 11.509, 27.82], [6.745, 5.828, 27.82], [7.401, 9.236, 27.82], [12.649, 4.692, 27.82], [10.025, 6.964, 27.82], [10.681, 10.372, 27.82], [4.121, 8.1, 27.82]]}, "structure_relaxed_by_DFT": {"cell_angstrom": [[9.184, 0.0, 0.0], [-4.592, 7.953, 0.0], [0.0, 0.0, 33.32]], "elements": ["Ti", "Ti", "Ti", "Ti", "Ti", "Ti", "Ti", "Ti", "Ti", "C", "C", "C", "C", "C", "C", "C", "C", "C", "Ti", "Ti", "Ti", "Ti", "Ti", "Ti", "Ti", "Ti", "Ti", "Ga", "Ga", "Ga", "Ga", "Ga", "Ga", "Ga", "Ga", "Ga", "Ti", "Ti", "Ti", "Ti", "Ti", "Ti", "Ti", "Ti", "Ti", "C", "C", "C", "C", "C", "C", "C", "C", "C", "Ti", "Ti", "Ti", "Ti", "Ti", "Ti", "Ti", "Ti", "Ti", "Ga", "Ga", "Ga", "Ga", "Ga", "Ga", "Ga", "Ga", "Ga", "Tl", "Tl", "Tl", "Tl", "Tl", "Tl", "Tl", "Tl", "Tl", "Tl", "Tl", "Tl", "Tl", "Tl", "Tl", "Tl", "Tl", "Tl", "Tl", "Tl", "Tl", "Tl", "Tl", "Tl", "Tl", "Tl", "Tl", "Tl"], "positions_angstrom": [[1.53, 0.883, 5.5], [-0.001, 3.534, 5.5], [-1.531, 6.185, 5.5], [4.591, 0.883, 5.5], [3.06, 3.534, 5.5], [1.53, 6.185, 5.5], [7.652, 0.883, 5.5], [6.122, 3.534, 5.5], [4.591, 6.185, 5.5], [4.591, 7.953, 6.615], [7.652, 2.651, 6.615], [6.121, 5.302, 6.615], [-1.532, 7.953, 6.615], [1.529, 2.651, 6.615], [-0.001, 5.302, 6.615], [1.529, 7.953, 6.615], [4.591, 2.651, 6.615], [3.06, 5.302, 6.615], [-0.001, 1.767, 7.781], [-1.532, 4.418, 7.781], [-3.062, 7.07, 7.781], [3.06, 1.767, 7.781], [1.53, 4.418, 7.781], [-0.001, 7.07, 7.781], [6.121, 1.767, 7.781], [4.591, 4.418, 7.781], [3.06, 7.07, 7.781], [1.531, 0.884, 9.956], [0.0, 3.535, 9.956], [-1.531, 6.186, 9.956], [4.592, 0.884, 9.956], [3.061, 3.535, 9.956], [1.531, 6.186, 9.956], [7.653, 0.884, 9.956], [6.122, 3.535, 9.956], [4.592, 6.186, 9.956], [0.002, 1.764, 12.158], [-1.532, 4.418, 12.157], [-3.063, 7.069, 12.162], [3.062, 1.767, 12.16], [1.533, 4.42, 12.157], [-0.002, 7.07, 12.159], [6.122, 1.764, 12.158], [4.593, 4.42, 12.16], [3.063, 7.068, 12.16], [-4.593, 7.951, 13.301], [-1.53, 2.648, 13.288], [-3.061, 5.304, 13.298], [-1.533, 7.954, 13.297], [1.533, 2.651, 13.291], [-0.001, 5.303, 13.289], [1.53, 7.951, 13.294], [4.594, 2.651, 13.293], [3.065, 5.302, 13.298], [1.528, 0.886, 14.452], [0.002, 3.534, 14.436], [-1.53, 6.188, 14.448], [4.591, 0.883, 14.448], [3.066, 3.534, 14.447], [1.531, 6.183, 14.444], [7.65, 0.881, 14.448], [6.125, 3.532, 14.443], [4.593, 6.185, 14.461], [-0.084, 1.809, 16.591], [-1.485, 4.432, 16.574], [-3.042, 7.106, 16.626], [3.046, 1.754, 16.612], [1.526, 4.352, 16.582], [0.065, 7.049, 16.601], [6.104, 1.796, 16.607], [4.64, 4.393, 16.617], [3.021, 7.044, 16.622], [10.63, 5.241, 19.271], [7.947, 7.263, 19.184], [8.712, 10.782, 19.177], [4.708, 6.175, 19.116], [11.452, 8.507, 19.189], [2.748, 11.803, 19.315], [5.582, 9.574, 19.221], [4.785, 11.499, 22.035], [6.723, 5.82, 22.049], [7.407, 9.244, 21.995], [12.648, 4.701, 22.047], [10.002, 6.974, 22.019], [10.676, 10.35, 22.028], [4.13, 8.076, 22.039], [10.678, 5.07, 24.777], [8.055, 7.342, 24.777], [8.71, 10.751, 24.777], [4.775, 6.206, 24.777], [11.334, 8.478, 24.777], [2.807, 11.887, 24.777], [5.431, 9.614, 24.777], [4.775, 11.508, 27.535], [6.743, 5.827, 27.535], [7.398, 9.236, 27.535], [12.646, 4.691, 27.535], [10.022, 6.963, 27.535], [10.678, 10.372, 27.535], [4.119, 8.1, 27.535]]}, "work_of_adhesion_is_capped": "The calculated work to part is larger than the metal's own work of cohesion, so the work of adhesion is the latter. The work to part is the interface's, and a margin of under about 0.1 J/m² doesn't settle which would break first.", "run_times": ["search of a film's placings with PET-MAD (100 atoms): 38 s on 16 vCPUs (AMD EPYC).", "r²SCAN+rVV10 relaxation of a slab, 5 runs (28 to 100 atoms): 30 to 289 s each on 16 vCPUs (AMD EPYC)."]}